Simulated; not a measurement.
{"formula": "Pd13Au3", "space_group": "Amm2", "property": "Mössbauer parameters", "of": {"nucleus": "197Au"}, "method": {"name": "r²SCAN", "program": "dft", "known_error": "Those of linear gold(I) were 11 to 38% too small, and those of square-planar gold(III) up to 1.9 mm/s off, most of all where the measured one is near zero. These runs use the DFT code's usual PAW data, as the ground state did."}, "notes": ["The hyperfine field rests on the calculated magnetic order, leaves out its orbital and dipolar parts, which can be as large, and isn't given as a value. It has hardly been tested at this nucleus, and may be several times off.", "Spin–orbit coupling is left out, which can move the gradients at and beside Au. In our tests it moved some heavy elements' by next to nothing, and Bi's in Bi₂Se₃ by over half.", "The gradients are those of the magnetic state, whose order, uneven filling of the orbitals or slight distortion can give a site a gradient or an asymmetry that the structure's symmetry forbids."], "caution": "The crystal's structure or ground state is in some doubt; see the notes after the results.", "structure": {"cell": {"a": 7.897, "b": 7.901, "c": 7.912}, "sites": [["Pd", "2a", 0, 0, 0], ["Pd", "2a", 0, 0, 0.4953], ["Pd", "2b", 0.5, 0, 0.0006], ["Pd", "4c", 0.2485, 0, 0.2468], ["Pd", "4d", 0, 0.2466, 0.2481], ["Pd", "4e", 0.5, 0.2479, 0.2471], ["Pd", "8f", 0.2478, 0.2488, 0.998], ["Au", "2b", 0.5, 0, 0.4948], ["Au", "4c", 0.248, 0, 0.7492]], "relaxed_in": "r²SCAN", "starting_structure": "a calculated one from the Alexandria database"}, "values": {"sites": {"Au1": {"isomer_shift_mm_per_s": null, "quadrupole_splitting_mm_per_s": -0.12, "Vzz_1e21_V_per_m2": -1.07, "asymmetry": 0.75, "Vzz_axis": "along c", "contact_hyperfine_field_T": null}, "Au2": {"isomer_shift_mm_per_s": null, "quadrupole_splitting_mm_per_s": 0.1, "Vzz_1e21_V_per_m2": 0.83, "asymmetry": 0.69, "Vzz_axis": "at 84° to its shortest bond (to Pd)", "contact_hyperfine_field_T": null}}}, "ground_state": {"method": "r²SCAN", "program": "dft", "energy_above_hull_meV_per_atom": 11, "magnetic_order": "ferromagnetic"}, "notes_on_the_results": {"notes": ["The parameters are for atoms at rest. Velocities are for the γ ray of 77.3 keV. The splitting has the sign of eQVzz, for the ground level's tabulated quadrupole moment Q of +547 mb (Stone, IAEA, INDC(NDS)-0833, 2021). A site's number counts its element's sites in the structure's order.", "At Au1 the isomer shift comes out as +0.84 mm/s.", "At Au1 the calculation gives a contact hyperfine field of −13.9 T, counted as positive along the crystal's net spin moment.", "At Au2 the isomer shift comes out as +0.99 mm/s.", "At Au2 the calculation gives a contact hyperfine field of −17.2 T, counted as positive along the crystal's net spin moment.", "By Löwdin's projections in the DFT code, Au1's d orbitals hold 9.71 electrons, and dxy + dx²−y² − (dxz + dyz)/2 − dz² is 0.00, with z along the axis of Vzz; Au2's d orbitals hold 9.71 electrons, and dxy + dx²−y² − (dxz + dyz)/2 − dz² is −0.01, with z along the axis of Vzz. These counts move charge from anions to cations, so they compare only between sites with like neighbours, and to about 0.03 electron. A positive imbalance makes Vzz more positive, but uneven p orbitals, which aren't counted, often outweigh it.", "The isomer shift is against a source in Pt, from the density at the nucleus by a straight line that is fitted to the measured shifts of 12 sites. It misses those by nearly a fifth of their range, so the shift isn't given as a value.", "The remaining notes are on the crystal's structure and ground state.", "DFT often gives a metal weak moments that the real one lacks, so this one's may not be real."]}, "run_times": {"this_property": ["r²SCAN single point with electric field gradients (16 atoms, 768 k-points, spin-polarised): 5.4 min on 16 vCPUs (Intel Xeon).", "r²SCAN single point with electric field gradients on a coarser k-mesh as a check (16 atoms, 392 k-points, spin-polarised): 69 s on 16 vCPUs (Intel Xeon).", "r²SCAN single point (16 atoms, 392 k-points, spin-polarised): 3.4 min on 16 vCPUs (Intel Xeon).", "Together these used 2.7 vCPU-hours."]}}